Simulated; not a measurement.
{"formula": "Dy2Pd2Cd", "space_group": "P4/mbm", "property": "electric field gradients and quadrupole couplings", "method": {"name": "r²SCAN", "program": "our DFT code", "known_error": "In our tests on 74 crystals, 83 quadrupole couplings of various elements lay typically 10% from the measured ones, and within 25% four times in five, though small ones can be far off."}, "notes": ["The gradients are for atoms at rest. Vzz is the tensor's principal value of largest size. A coupling is the size of eQVzz/h, for the isotope's tabulated quadrupole moment Q (Stone, IAEA, INDC(NDS)-0833, 2021).", "The gradient at Pd is what is left of large parts that cancel. In our repeats of gradients over 0.3 × 10²¹ V/m² that passed our other checks, our DFT code's and VASP's sizes differed by over a quarter at 3 of 36 sites of Pd and 12 of 55 of Pt.", "In our tests on five metals of lanthanides with 4f in the core, each relaxed in both codes, our DFT code's and VASP's gradients at atoms other than the lanthanide and Pt differed by up to a quarter, and small ones and their asymmetries by more.", "Any hyperfine field from the 4f moments of Dy is left out.", "The remaining notes are on the crystal's structure and ground state.", "Dy is calculated as trivalent, with its 4f electrons held in the core, so their moment and levels are left out. Its PAW file is pslibrary's, regenerated with an added f projector that was set by agreement with VASP."], "caution": "Some of these results are doubtful; see the notes after them.", "values": {"sites": {"Dy": {"Vzz_1e21_V_per_m2": null}, "Pd": {"Vzz_1e21_V_per_m2": 9.82, "asymmetry": 0.48, "Vzz_axis": "along c", "isotope": "105Pd", "quadrupole_coupling_size_MHz": 157, "highest_NQR_line_MHz": 45.2}, "Cd": {"Vzz_1e21_V_per_m2": 7.83, "asymmetry": 0.0}}}, "structure": {"cell": {"a": 7.652, "c": 3.695}, "sites": [["Dy", "4g", 0.1724, 0.6724, 0], ["Pd", "4h", 0.3711, 0.8711, 0.5], ["Cd", "2b", 0, 0, 0.5]], "relaxed_in": "r²SCAN", "starting_structure": "a calculated one from the Materials Project"}, "ground_state": {"method": "r²SCAN", "program": "our DFT code", "energy_above_hull_meV_per_atom": 0, "magnetic_order_without_4f_moments": "none"}, "notes_on_the_results": {"notes": ["In 10²¹ V/m², Vzz comes out as +7.44 (asymmetry 0.11) at Dy. That isn't given as a value, since the 4f electrons are frozen as a round shell, which leaves out their own gradient.", "By Löwdin's projections, Pd's d orbitals hold 9.36 electrons, and dxy + dx²−y² − (dxz + dyz)/2 − dz² is +0.02, with z along the axis of Vzz. These counts move charge from anions to cations, so they compare only between sites with like neighbours, and to about 0.03 electron. A positive imbalance makes Vzz more positive, but uneven p orbitals, which aren't counted, often outweigh it.", "At Cd, a coarser mesh of k-points may change the gradient by up to a quarter, or by 0.04 × 10²¹ V/m² where it is small."]}, "run_times": {"this_property": ["Our DFT code, r²SCAN single point with electric field gradients, 2 runs (10 atoms): 12 s (882 k-points) and 20 s (1,792 k-points) on 16 vCPUs (AMD EPYC).", "Our DFT code, r²SCAN single point (10 atoms, 400 k-points): 35 s on 4 vCPUs (AMD EPYC).", "Together these used 11 vCPU-minutes."]}}